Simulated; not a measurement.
{"material": "amorphous SiO₂/largely crystalline HfO₂ with an oxide layer of 50% Ce and 50% W", "family": "dipole layers between amorphous silica and largely crystalline hafnia", "design": {"dopant": "Ce", "codopant": "W", "share": 50}, "added_cations_1e14_per_cm2": {"Ce": 3.63, "W": 3.63}, "method": "Learned potentials made this structure. NEP89 quenched the two films, and PET-MAD relaxed them, and then, with every mass set to 25 u, melted the middle of the stack at 5000 K, held it at 3200 K for 4.5 ps, cooled it to 1400 K in 9 ps and then to 100 K, and relaxed it. r²SCAN at 500 eV (PAW, Γ point, dipole correction) then relaxed it for up to 12 steps, towards 0.12 eV/Å. Atoms tagged 0 stayed where the potentials put them, and those tagged 2 moved as one body. The undoped stacks' and crystalline oxides' values were calculated beforehand in the DFT code, with the same PAW files. A threshold shift is the vacuum step of a blank, which is the same stack with a layer of HfO₂, less this stack's.", "check_against_measurements": "This method missed its check: for six elements, differences between mean shifts were 0.32 V off, where 0.25 was allowed and predicting no change gives 0.44. That supports a large change's direction, and not its size. The other quantities are unchecked. No measured shift was compared for Ce. No measured shift was compared for W.", "limits": "There is no silicon channel, gate metal or fixed charge, and the layer was put at the interface by hand. The potentials have no explicit long-range electrostatics. PET-MAD's energies favour large dipoles more than r²SCAN's do, so it probably exaggerates differences between layers. The slab's free faces can set its gap. The melt's height is fixed by an assumed volume for each oxide, which the added thickness mostly repeats.", "note": "This is one small glass. Its step scatters from glass to glass by 0.6 to 1.2 V, depending on the layer, so only the mean of many is a prediction. A state's shares are as the DFT code divides it among the atoms, and another division would give other shares.", "zero_of_the_shifts": "The blank only adds HfO₂ to HfO₂, which should shift nothing, yet its vacuum step lies 0.26 ± 0.05 V from that of the stack with no layer, for an unknown cause. So the zero of these shifts is unsure by about that much, and those from the blank were mostly more negative than the measured ones.", "threshold_shift_of_all_cells_V": {"mean": -0.465, "standard_error": 0.059, "cells": 124, "mean_from_the_stack_with_no_layer": -0.196}, "r2SCAN": {"vacuum_step_hafnia_less_silica_eV": -0.416, "slab_gap_eV": 1.141, "highest_filled_state_shares": {"Si": 0.0, "O": 0.95, "Hf": 0.05, "Ce": 0.0, "W": 0.0}, "lowest_empty_state_shares": {"Si": 0.0, "O": 0.04, "Hf": 0.0, "Ce": 0.95, "W": 0.0}, "threshold_shift_V": -1.676, "largest_force_left_eV_per_angstrom": 0.502, "dopants": {"Ce": {"effective_coordination_number": 5.76, "oxygen_bond_angstrom": 2.255, "share_of_its_oxygens_on_Si": 0.0, "share_of_its_oxygens_on_Hf": 0.61}, "W": {"effective_coordination_number": 4.15, "oxygen_bond_angstrom": 1.802, "share_of_its_oxygens_on_Si": 0.0, "share_of_its_oxygens_on_Hf": 0.44}}, "Si_O_Si_bridges": 48, "oxygens_on_one_Si": 0, "O_O_bonds": 0}, "structure_from_the_learned_potentials": {"cell_angstrom": [10.5, 10.5, 30.0], "elements": "Si O Si Si Si O O O O Si O O Si O O O O O Si O O Si O O Si Si O Si O Si O O O O Si O O Si O Si O O O Si Si O Si Si Si O Si O O O Si O O O O O O O O Si O O O O O Si O O O Hf Hf Hf Hf Hf Hf O Hf O Hf O O O O O Hf Hf O O O O Hf O O O Hf O O O O O Hf O O O O Hf Hf Hf Hf O O O O O O O O Hf O Hf O O O Hf O O O O Hf O O O O Hf O Hf O O Hf O O Ce O O O W O O Ce Ce W W O O O O O O Ce O O O O O O W O O", "tags": "1111011000111011111000110010011000100100011110010011110001100100001101111212212111112121222112222111121212112122121122111121122111221122222212221111111111111111111111111111", "positions_angstrom": [[9.314, 8.658, 11.71], [8.838, 10.19, 11.85], [6.594, 7.616, 11.796], [2.276, 7.25, 9.401], [8.864, 7.868, 6.296], [10.122, 2.045, 11.823], [1.656, 5.967, 10.196], [5.533, 2.681, 6.633], [7.373, 4.471, 5.994], [2.384, 2.802, 8.849], [3.053, 9.37, 12.709], [9.291, 3.904, 10.277], [5.085, 4.897, 11.645], [10.433, 10.126, 8.524], [4.376, 10.014, 10.391], [8.731, 1.219, 9.728], [9.353, 8.114, 10.168], [3.292, 1.743, 9.647], [8.078, 7.464, 9.36], [9.747, 3.645, 5.345], [7.304, 3.575, 8.438], [9.928, 2.061, 5.725], [5.972, 6.157, 12.17], [0.319, 8.723, 12.322], [4.35, 5.27, 8.753], [6.373, 3.944, 7.144], [2.282, 8.406, 10.523], [0.784, 9.171, 7.512], [3.167, 4.187, 8.634], [2.001, 5.518, 11.739], [0.878, 4.375, 12.014], [6.188, 0.344, 5.615], [8.029, 0.079, 7.46], [1.421, 7.861, 8.198], [0.133, 3.357, 10.99], [2.064, 2.247, 7.386], [4.922, 0.519, 7.967], [5.951, 1.966, 11.814], [10.311, 8.581, 6.375], [8.949, 4.845, 6.126], [3.718, 6.763, 8.833], [1.97, 6.852, 12.67], [8.118, 7.779, 12.423], [8.537, 4.493, 8.988], [4.621, 0.846, 9.511], [1.906, 10.106, 6.829], [2.13, 1.106, 6.252], [8.812, 1.201, 11.337], [5.07, 1.144, 6.467], [5.334, 5.141, 7.485], [4.485, 9.862, 12.008], [5.574, 8.73, 12.33], [5.818, 1.694, 10.214], [7.987, 5.881, 9.554], [7.746, 10.481, 5.854], [3.649, 1.097, 5.669], [9.071, 6.394, 5.621], [5.243, 4.92, 10.041], [5.58, 3.476, 12.229], [9.815, 1.931, 7.354], [0.899, 1.515, 5.254], [5.033, 0.814, 12.531], [9.45, 4.824, 7.683], [9.256, 0.728, 8.293], [8.181, 7.773, 7.781], [7.981, 8.925, 5.415], [3.494, 4.956, 11.941], [7.55, 1.836, 12.157], [8.751, 1.072, 5.137], [1.892, 8.376, 12.092], [6.757, 7.945, 10.186], [1.084, 2.966, 9.761], [3.548, 8.586, 19.298], [7.006, 9.088, 24.434], [5.199, 2.192, 19.526], [8.756, 6.504, 23.335], [5.254, 1.252, 23.332], [3.488, 4.764, 20.74], [5.254, 6.501, 23.336], [8.623, 2.601, 17.298], [7.01, 4.831, 20.731], [0.028, 8.586, 19.12], [8.725, 2.15, 19.446], [0.046, 3.396, 19.119], [1.753, 10.383, 24.803], [1.495, 2.067, 17.294], [0.009, 5.095, 22.855], [1.796, 6.242, 21.138], [0.005, 9.09, 24.434], [1.754, 6.502, 23.339], [0.002, 10.344, 22.85], [1.738, 0.976, 21.183], [1.717, 3.678, 20.981], [3.503, 10.339, 22.848], [0.005, 3.838, 24.436], [7.006, 2.365, 23.044], [1.752, 2.688, 24.86], [5.2, 6.213, 21.201], [5.263, 7.531, 19.62], [6.884, 8.693, 19.192], [8.774, 6.172, 21.099], [8.756, 7.939, 24.862], [10.044, 3.214, 15.109], [5.254, 10.38, 24.805], [7.023, 10.066, 20.747], [0.006, 7.621, 23.044], [3.461, 3.361, 19.234], [7.013, 0.976, 19.305], [8.753, 10.381, 24.809], [3.5, 10.048, 20.759], [8.756, 1.253, 23.334], [3.505, 9.088, 24.433], [10.461, 10.03, 20.708], [1.755, 7.942, 24.863], [5.236, 0.976, 21.203], [3.517, 6.033, 19.09], [7.007, 10.338, 22.849], [3.504, 7.614, 23.047], [5.27, 8.96, 21.089], [8.745, 8.946, 20.875], [4.203, 2.183, 14.801], [6.953, 4.128, 17.113], [0.004, 2.372, 23.041], [1.8, 2.165, 19.525], [0.223, 6.008, 19.059], [7.006, 7.615, 23.045], [8.752, 5.13, 24.806], [1.759, 7.511, 19.449], [8.777, 0.968, 21.196], [9.852, 0.236, 16.094], [5.255, 2.688, 24.859], [3.501, 5.087, 22.853], [0.007, 4.831, 20.715], [4.976, 4.789, 17.249], [7.002, 5.089, 22.85], [3.504, 2.365, 23.045], [5.253, 5.13, 24.808], [3.504, 3.837, 24.436], [8.756, 2.689, 24.862], [1.752, 1.254, 23.331], [4.519, 10.478, 16.479], [5.255, 7.94, 24.859], [7.005, 3.836, 24.434], [1.755, 5.131, 24.815], [6.807, 3.039, 15.4], [8.72, 7.434, 19.084], [2.165, 4.564, 16.696], [5.497, 2.304, 17.436], [1.764, 9.702, 17.584], [1.062, 0.458, 16.583], [10.445, 0.883, 19.189], [6.962, 3.506, 19.109], [10.4, 4.166, 17.037], [8.573, 1.817, 15.052], [3.442, 5.711, 17.047], [5.383, 1.471, 15.809], [1.717, 8.96, 20.946], [6.792, 0.544, 15.042], [8.014, 8.087, 16.75], [6.82, 6.112, 19.166], [2.281, 7.267, 17.344], [6.73, 5.796, 15.633], [3.4, 8.752, 16.054], [3.742, 6.517, 15.464], [8.755, 3.661, 20.857], [5.135, 7.54, 17.425], [3.51, 0.898, 19.266], [2.0, 0.018, 15.15], [8.662, 5.258, 17.316], [6.477, 7.462, 16.151], [5.267, 3.689, 20.967], [5.666, 8.456, 14.949]]}, "structure_after_r2SCAN": {"cell_angstrom": [10.5, 10.5, 30.0], "elements": "Si O Si Si Si O O O O Si O O Si O O O O O Si O O Si O O Si Si O Si O Si O O O O Si O O Si O Si O O O Si Si O Si Si Si O Si O O O Si O O O O O O O O Si O O O O O Si O O O Hf Hf Hf Hf Hf Hf O Hf O Hf O O O O O Hf Hf O O O O Hf O O O Hf O O O O O Hf O O O O Hf Hf Hf Hf O O O O O O O O Hf O Hf O O O Hf O O O O Hf O O O O Hf O Hf O O Hf O O Ce O O O W O O Ce Ce W W O O O O O O Ce O O O O O O W O O", "tags": "1111011000111011111000110010011000100100011110010011110001100100001101111212212111112121222112222111121212112122121122111121122111221122222212221111111111111111111111111111", "positions_angstrom": [[9.314, 8.673, 11.701], [8.831, 10.199, 11.794], [6.582, 7.697, 11.813], [2.277, 7.254, 9.403], [8.864, 7.868, 6.296], [10.128, 2.068, 11.789], [1.654, 5.973, 10.19], [5.533, 2.681, 6.633], [7.373, 4.471, 5.994], [2.384, 2.802, 8.849], [2.976, 9.508, 12.641], [9.292, 3.953, 10.279], [5.087, 4.958, 11.631], [10.433, 10.126, 8.524], [4.461, 10.041, 10.446], [8.73, 1.243, 9.716], [9.349, 8.091, 10.17], [3.242, 1.695, 9.637], [8.059, 7.476, 9.365], [9.747, 3.645, 5.345], [7.304, 3.575, 8.438], [9.928, 2.061, 5.725], [5.948, 6.228, 12.16], [0.314, 8.72, 12.317], [4.35, 5.27, 8.753], [6.373, 3.944, 7.144], [2.291, 8.414, 10.513], [0.784, 9.171, 7.512], [3.167, 4.187, 8.634], [2.004, 5.532, 11.736], [0.873, 4.398, 12.01], [6.188, 0.344, 5.615], [8.029, 0.079, 7.46], [1.421, 7.861, 8.198], [0.135, 3.383, 10.977], [2.064, 2.247, 7.386], [4.922, 0.519, 7.967], [5.94, 2.034, 11.754], [10.311, 8.581, 6.375], [8.949, 4.845, 6.126], [3.718, 6.763, 8.833], [2.014, 6.877, 12.64], [8.107, 7.821, 12.431], [8.526, 4.511, 8.987], [4.606, 0.848, 9.517], [1.906, 10.106, 6.829], [2.13, 1.106, 6.252], [8.82, 1.221, 11.335], [5.07, 1.144, 6.467], [5.334, 5.141, 7.485], [4.475, 9.945, 12.094], [5.581, 8.8, 12.416], [5.752, 1.815, 10.163], [7.934, 5.893, 9.534], [7.746, 10.481, 5.854], [3.649, 1.097, 5.669], [9.071, 6.394, 5.621], [5.254, 4.926, 10.036], [5.69, 3.573, 12.265], [9.815, 1.931, 7.354], [0.899, 1.515, 5.254], [4.978, 0.957, 12.494], [9.45, 4.824, 7.683], [9.256, 0.728, 8.293], [8.181, 7.773, 7.781], [7.981, 8.925, 5.415], [3.499, 4.947, 11.904], [7.53, 1.884, 12.085], [8.751, 1.072, 5.137], [1.9, 8.408, 12.088], [6.752, 7.997, 10.199], [1.077, 3.002, 9.739], [2.051, 10.32, 19.043], [5.492, 10.726, 24.331], [3.691, 3.868, 19.396], [7.242, 8.142, 23.232], [3.74, 2.89, 23.229], [1.993, 6.435, 20.641], [3.74, 8.14, 23.233], [7.157, 4.366, 17.167], [5.491, 6.491, 20.634], [-1.472, 10.233, 19.069], [7.214, 3.818, 19.333], [-1.454, 5.073, 19.048], [0.239, 12.021, 24.7], [-0.01, 3.844, 17.211], [-1.505, 6.733, 22.752], [0.309, 7.897, 21.04], [-1.509, 10.729, 24.332], [0.24, 8.14, 23.236], [-1.512, 11.983, 22.747], [0.228, 2.628, 21.071], [0.217, 5.339, 20.902], [1.989, 11.978, 22.745], [-1.509, 5.476, 24.333], [5.492, 4.003, 22.941], [0.238, 4.327, 24.757], [3.678, 7.872, 21.086], [3.763, 9.203, 19.497], [5.368, 10.363, 19.104], [7.263, 7.82, 20.987], [7.242, 9.578, 24.759], [8.572, 5.145, 15.01], [3.74, 12.019, 24.702], [5.504, 11.731, 20.635], [-1.508, 9.259, 22.941], [1.944, 5.059, 19.123], [5.504, 2.646, 19.182], [7.239, 12.019, 24.706], [1.996, 11.731, 20.637], [7.242, 2.891, 23.231], [1.991, 10.726, 24.33], [8.949, 11.691, 20.601], [0.241, 9.58, 24.76], [3.716, 2.633, 21.073], [2.042, 7.723, 18.954], [5.493, 11.976, 22.746], [1.99, 9.252, 22.944], [3.721, 10.608, 20.969], [7.228, 10.609, 20.775], [2.877, 3.606, 14.511], [5.484, 5.848, 17.04], [-1.51, 4.011, 22.938], [0.291, 3.857, 19.455], [-1.245, 7.65, 18.975], [5.492, 9.253, 22.942], [7.238, 6.769, 24.703], [0.239, 9.167, 19.384], [7.268, 2.625, 21.072], [8.44, 2.058, 15.824], [3.741, 4.327, 24.756], [1.987, 6.726, 22.75], [-1.51, 6.474, 20.638], [3.484, 6.501, 17.079], [5.488, 6.727, 22.748], [1.99, 4.004, 22.942], [3.739, 6.768, 24.706], [1.99, 5.475, 24.333], [7.242, 4.327, 24.759], [0.238, 2.892, 23.228], [3.339, 12.11, 16.424], [3.741, 9.578, 24.756], [5.491, 5.475, 24.331], [0.241, 6.77, 24.712], [5.301, 4.782, 15.295], [7.21, 9.075, 18.997], [0.708, 6.281, 16.471], [3.975, 4.024, 17.295], [0.128, 11.456, 17.577], [-0.42, 2.242, 16.501], [8.93, 2.558, 19.068], [5.451, 5.18, 19.009], [8.943, 5.969, 17.02], [7.171, 3.706, 14.856], [1.956, 7.42, 16.927], [4.062, 3.153, 15.668], [0.252, 10.621, 20.837], [5.542, 2.286, 14.97], [6.633, 9.756, 16.722], [5.285, 7.771, 19.06], [0.674, 8.92, 17.299], [5.352, 7.477, 15.572], [1.918, 10.567, 16.465], [2.243, 8.403, 15.443], [7.237, 5.312, 20.756], [3.721, 9.277, 17.294], [1.991, 2.583, 19.135], [0.703, 1.765, 15.216], [7.183, 6.991, 17.366], [5.112, 9.17, 16.045], [3.757, 5.342, 20.854], [4.604, 10.115, 14.695]]}, "run_times": ["melt and quench of 2 cells with the learned potential PET-MAD, 64 runs (172 atoms): 3,196 to 5,453 s each on 4 vCPUs (AMD EPYC).", "r²SCAN relaxation, 128 runs (172 atoms): 432 to 8,788 s each on 16 vCPUs (AMD EPYC, Intel Xeon).", "HSE06 single point, 4 runs (172 atoms): 599 to 1,943 s each on 16 vCPUs (AMD EPYC, Intel Xeon)."]}